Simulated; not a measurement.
{"formula": "CeAm2N3", "space_group": "Immm", "property": "Bader charges", "method": {"name": "r²SCAN, with Bader's analysis of the density", "program": "our DFT code", "known_error": "In our tests on over 100 crystals, our DFT code's and VASP's mean charges of an element differed by 0.01 e in the median, and by about 0.3 e at most, in perchlorates, where our DFT code's match a calculation with all the electrons."}, "notes": ["A Bader charge is not an oxidation state: in a salt it's usually smaller, and in an alloy it also counts how the atoms share the space.", "Our own script averages the atoms' charges, and gives any maximum of the density on a bond between two like atoms of a non-metal or metalloid to those atoms.", "Electrons between the atoms, as in an electride, count as an atom's unless the density has a maximum there.", "The values leave out spin–orbit coupling.", "The remaining notes are on the crystal's structure and ground state.", "Nearly all the compounds of Am from which the hull is built are copies of like elements' compounds, so a missing competing phase is likelier than usual.", "r²SCAN leaves the 4f electron of trivalent Ce at the Fermi level, which can make an insulator a metal. A partly filled 4f shell has several states in r²SCAN, and a calculation can end in one that is up to 0.1 eV per atom above the lowest.", "A partly filled 5f shell has several states in r²SCAN, and a calculation can end in one that is up to 0.1 eV per atom above the lowest, with another gap and another ranking of the magnetic orders. In our tests, r²SCAN's volumes for metals with moments on americium ran from 4 to 15% too large. In our tests against measurement, r²SCAN bound trivalent americium too weakly, by about 0.8 eV for each Am atom, and tetravalent by 0.4. So it can make americium divalent where it really isn't.", "The ground state's moments on americium are the spins alone, without the orbital moments that spin–orbit coupling brings. In trivalent americium, the usual kind, the orbital moment cancels the spin, so americium may really have no moment.", "DFT can miss strong correlation in the 5f bands of americium, so the real states at the Fermi level may be quite different.", "r²SCAN can give a metal moments that are too large, or that the real one lacks, and can choose the wrong order."], "caution": "The crystal's structure or ground state is in some doubt; see the notes after the results.", "values": {"mean_charges_e": {"Ce": 1.86, "Am": 1.59, "N": -1.68}, "mean_basin_volumes_Å3": {"Ce": 17.3, "Am": 18.5, "N": 13.8}}, "structure": {"cell": {"a": 3.568, "b": 5.035, "c": 10.658}, "sites": [["Ce", "2a", 0, 0, 0], ["Am", "4i", 0, 0, 0.3321], ["N", "2d", 0.5, 0, 0.5], ["N", "4j", 0.5, 0, 0.1624]], "relaxed_in": "r²SCAN", "starting_structure": "a guess, made by putting other elements into another crystal's structure, with its cell estimated from like compounds, by learned potentials and a fit to DFT's volumes"}, "ground_state": {"method": "r²SCAN", "program": "our DFT code", "energy_above_hull_meV_per_atom": 8, "magnetic_order": "ferromagnetic"}, "notes_on_the_results": {"notes": ["The remaining notes are on the crystal's structure and ground state.", "Spin–orbit coupling takes the ground state's density of states at the Fermi level from 0.89 to 1.21 per eV per atom. So large a change may come from a sharp peak, and is then unreliable."]}, "run_times": {"this_property": ["Our DFT code, r²SCAN single point with Bader charges (6 atoms, 960 k-points, spin-polarised): 3.5 min on 4 vCPUs (Intel Xeon)."]}}